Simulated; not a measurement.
{"material": "amorphous SiO₂/largely crystalline HfO₂ with an oxide layer of 50% Pb and 50% Sr", "family": "dipole layers between amorphous silica and largely crystalline hafnia", "design": {"dopant": "Sr", "codopant": "Pb", "share": 50}, "added_cations_1e14_per_cm2": {"Pb": 3.63, "Sr": 3.63}, "method": "Learned potentials made this structure. NEP89 quenched the two films, and PET-MAD relaxed them, and then, with every mass set to 25 u, melted the middle of the stack at 5000 K, held it at 3200 K for 4.5 ps, cooled it to 1400 K in 9 ps and then to 100 K, and relaxed it. r²SCAN at 500 eV (PAW, Γ point, dipole correction) then relaxed it for up to 12 steps, towards 0.12 eV/Å. Atoms tagged 0 stayed where the potentials put them, and those tagged 2 moved as one body. The undoped stacks' and crystalline oxides' values were calculated beforehand in the DFT code, with the same PAW files. A threshold shift is the vacuum step of a blank, which is the same stack with a layer of HfO₂, less this stack's.", "check_against_measurements": "This method missed its check: for six elements, differences between mean shifts were 0.32 V off, where 0.25 was allowed and predicting no change gives 0.44. That supports a large change's direction, and not its size. The other quantities are unchecked. No measured shift was compared for Pb. Measured with Sr alone, in other stacks: the most negative of five caps of unknown dose (Kirsch et al., Applied Physics Letters, 2008), whose shifts were 0.25 to 0.6 V in size (Sivasubramani et al., VLSI Symposium 2007).", "limits": "There is no silicon channel, gate metal or fixed charge, and the layer was put at the interface by hand. The potentials have no explicit long-range electrostatics. PET-MAD's energies favour large dipoles more than r²SCAN's do, so it probably exaggerates differences between layers. The slab's free faces can set its gap. The melt's height is fixed by an assumed volume for each oxide, which the added thickness mostly repeats.", "note": "This is one small glass. Its step scatters from glass to glass by 0.6 to 1.2 V, depending on the layer, so only the mean of many is a prediction. A state's shares are as the DFT code divides it among the atoms, and another division would give other shares.", "zero_of_the_shifts": "The blank only adds HfO₂ to HfO₂, which should shift nothing, yet its vacuum step lies 0.26 ± 0.05 V from that of the stack with no layer, for an unknown cause. So the zero of these shifts is unsure by about that much, and those from the blank were mostly more negative than the measured ones.", "threshold_shift_of_all_cells_V": {"mean": -1.064, "standard_error": 0.081, "cells": 126, "mean_from_the_stack_with_no_layer": -0.791}, "r2SCAN": {"vacuum_step_hafnia_less_silica_eV": -0.094, "slab_gap_eV": 2.529, "highest_filled_state_shares": {"O": 0.95, "Si": 0.0, "Hf": 0.05, "Pb": 0.0, "Sr": 0.0}, "lowest_empty_state_shares": {"O": 0.33, "Si": 0.03, "Hf": 0.01, "Pb": 0.51, "Sr": 0.12}, "threshold_shift_V": -1.426, "largest_force_left_eV_per_angstrom": 0.099, "dopants": {"Pb": {"effective_coordination_number": 3.25, "oxygen_bond_angstrom": 2.319, "share_of_its_oxygens_on_Si": 0.85, "share_of_its_oxygens_on_Hf": 0.23}, "Sr": {"effective_coordination_number": 5.08, "oxygen_bond_angstrom": 2.5, "share_of_its_oxygens_on_Si": 0.71, "share_of_its_oxygens_on_Hf": 0.33}}, "Si_O_Si_bridges": 40, "oxygens_on_one_Si": 16, "O_O_bonds": 0}, "structure_from_the_learned_potentials": {"cell_angstrom": [10.5, 10.5, 30.0], "elements": "O Si O Si O O O Si O O Si Si O O Si Si O Si O Si O O O O O O Si O O Si Si O Si O O O O O O O O O Si O Si Si Si Si O O O O O O O O Si Si O O O O Si Si O O Si O O O O Si O O Hf O Hf O O O O O O O Hf Hf O Hf O O O O O O O O O O O Hf O Hf O O O Hf Hf O Hf O Hf O O O O Hf O O O O O Hf Hf Hf O Hf O Hf O O O O O Hf Hf O Hf Hf Hf O Hf O Hf O O O O Pb O Sr Pb Pb Pb O Sr O Sr O O Sr", "tags": "1001101011100111000101100011100111001000000110010111100010001011001111101211211111111112221221112222222121112221222121212221111122212112222111221111111111111111", "positions_angstrom": [[6.432, 2.362, 12.619], [8.084, 5.656, 6.831], [2.458, 1.23, 8.028], [2.299, 1.223, 15.153], [5.048, 7.896, 10.441], [4.621, 7.228, 5.736], [2.552, 3.096, 10.037], [8.967, 0.831, 7.416], [3.511, 9.051, 12.208], [7.013, 9.269, 11.072], [3.181, 4.438, 10.801], [7.81, 8.662, 7.033], [7.625, 8.585, 8.666], [8.181, 6.923, 10.73], [3.792, 7.602, 11.5], [6.238, 8.896, 9.689], [8.011, 5.58, 8.46], [2.859, 3.557, 5.999], [8.404, 7.239, 6.505], [10.12, 3.489, 17.659], [5.014, 1.647, 7.474], [0.649, 0.8, 15.214], [0.824, 0.458, 11.009], [6.356, 9.006, 6.401], [0.539, 3.223, 8.196], [4.599, 8.04, 8.2], [5.292, 2.282, 11.54], [9.634, 4.796, 10.785], [5.31, 10.018, 13.989], [5.016, 5.669, 6.151], [3.93, 6.607, 8.626], [9.573, 9.167, 10.866], [1.277, 7.414, 9.446], [4.018, 6.481, 12.6], [9.648, 1.973, 6.467], [4.716, 5.544, 7.728], [4.289, 3.632, 11.685], [10.43, 6.488, 9.184], [6.643, 5.344, 6.066], [5.637, 10.237, 8.99], [2.336, 6.854, 8.384], [2.965, 3.714, 7.61], [6.07, 1.26, 8.621], [10.465, 3.707, 12.99], [8.306, 8.361, 11.499], [10.417, 3.417, 6.677], [4.815, 8.59, 6.671], [10.478, 9.888, 15.923], [9.85, 0.458, 8.71], [6.796, 1.428, 15.709], [2.718, 0.15, 13.92], [2.926, 0.824, 16.575], [2.214, 7.443, 10.84], [3.967, 4.629, 5.404], [7.546, 1.38, 7.974], [0.984, 8.976, 9.276], [4.092, 10.325, 13.04], [3.644, 0.997, 6.886], [3.87, 9.921, 6.456], [9.304, 4.615, 6.447], [3.871, 5.629, 9.984], [1.226, 3.705, 5.695], [9.011, 5.918, 9.759], [0.192, 4.985, 12.059], [8.76, 9.914, 6.628], [3.258, 1.998, 5.639], [0.032, 10.127, 9.918], [4.238, 1.046, 11.938], [5.8, 2.139, 9.979], [0.098, 6.429, 12.771], [1.832, 4.8, 11.63], [2.073, 2.758, 8.562], [6.042, 1.548, 18.253], [3.231, 9.124, 22.775], [10.376, 5.337, 20.645], [0.634, 6.948, 17.299], [1.479, 8.01, 23.06], [0.237, 2.023, 17.991], [10.462, 4.536, 18.813], [6.164, 9.166, 17.801], [3.0, 1.396, 19.735], [3.156, 6.033, 15.835], [0.467, 10.25, 19.681], [4.906, 2.671, 21.015], [3.514, 10.142, 20.686], [3.366, 6.714, 20.438], [2.932, 9.554, 18.857], [10.229, 0.097, 24.163], [8.478, 4.194, 24.589], [4.977, 4.194, 24.596], [8.47, 2.011, 20.927], [8.481, 1.388, 24.538], [1.481, 9.448, 24.587], [4.82, 8.188, 20.893], [8.454, 8.287, 13.072], [10.269, 7.114, 19.871], [10.228, 9.124, 22.774], [8.478, 9.446, 24.589], [4.978, 6.637, 24.539], [3.23, 5.344, 24.165], [10.226, 1.347, 22.578], [3.231, 0.093, 24.166], [1.476, 6.638, 24.532], [8.53, 4.959, 21.166], [1.475, 1.39, 24.535], [9.4, 0.189, 20.766], [1.045, 8.183, 18.856], [0.913, 9.624, 17.223], [6.729, 0.095, 24.165], [3.231, 3.874, 22.774], [8.477, 2.759, 23.063], [8.381, 8.938, 21.018], [6.725, 3.875, 22.775], [3.231, 1.347, 22.583], [4.979, 9.445, 24.592], [3.105, 3.526, 20.285], [6.724, 6.598, 22.583], [2.835, 6.979, 18.513], [6.726, 9.126, 22.773], [5.439, 0.014, 20.434], [10.228, 6.596, 22.579], [8.478, 8.01, 23.063], [6.727, 5.343, 24.167], [1.749, 0.801, 18.314], [4.629, 5.198, 20.587], [1.903, 5.428, 17.261], [2.945, 4.017, 18.35], [6.658, 8.875, 19.848], [1.482, 4.196, 24.589], [3.23, 6.597, 22.581], [4.982, 1.388, 24.541], [1.992, 8.277, 20.887], [8.48, 6.635, 24.533], [6.553, 1.871, 20.158], [6.703, 5.346, 20.586], [10.23, 3.872, 22.774], [4.979, 8.007, 23.064], [1.48, 2.758, 23.061], [10.23, 5.344, 24.162], [1.4, 2.904, 21.054], [7.229, 0.269, 17.28], [6.822, 6.935, 19.479], [4.978, 2.757, 23.066], [6.727, 1.349, 22.581], [6.742, 3.777, 19.397], [1.949, 5.338, 20.665], [0.517, 4.068, 16.358], [4.049, 4.906, 14.215], [8.623, 3.363, 17.064], [0.972, 8.87, 12.616], [9.352, 6.94, 14.617], [7.285, 0.555, 13.73], [9.577, 2.805, 14.917], [7.959, 0.119, 19.246], [1.746, 2.164, 12.254], [2.525, 2.667, 14.539], [6.198, 3.492, 17.11], [0.179, 8.715, 14.836], [8.949, 10.161, 16.298], [3.915, 8.681, 16.841]]}, "structure_after_r2SCAN": {"cell_angstrom": [10.5, 10.5, 30.0], "elements": "O Si O Si O O O Si O O Si Si O O Si Si O Si O Si O O O O O O Si O O Si Si O Si O O O O O O O O O Si O Si Si Si Si O O O O O O O O Si Si O O O O Si Si O O Si O O O O Si O O Hf O Hf O O O O O O O Hf Hf O Hf O O O O O O O O O O O Hf O Hf O O O Hf Hf O Hf O Hf O O O O Hf O O O O O Hf Hf Hf O Hf O Hf O O O O O Hf Hf O Hf Hf Hf O Hf O Hf O O O O Pb O Sr Pb Pb Pb O Sr O Sr O O Sr", "tags": "1001101011100111000101100011100111001000000110010111100010001011001111101211211111111112221221112222222121112221222121212221111122212112222111221111111111111111", "positions_angstrom": [[6.482, 2.462, 12.558], [8.084, 5.656, 6.831], [2.458, 1.23, 8.028], [2.453, 1.532, 15.06], [5.096, 7.939, 10.458], [4.621, 7.228, 5.736], [2.546, 3.122, 10.031], [8.967, 0.831, 7.416], [3.587, 9.086, 12.29], [7.06, 9.336, 11.084], [3.175, 4.473, 10.803], [7.81, 8.662, 7.033], [7.625, 8.585, 8.666], [8.181, 6.993, 10.716], [3.838, 7.654, 11.517], [6.281, 8.928, 9.72], [8.011, 5.58, 8.46], [2.859, 3.557, 5.999], [8.404, 7.239, 6.505], [10.306, 3.978, 17.544], [5.014, 1.647, 7.474], [0.795, 1.191, 15.104], [0.868, 0.493, 10.968], [6.356, 9.006, 6.401], [0.539, 3.223, 8.196], [4.599, 8.04, 8.2], [5.318, 2.341, 11.509], [9.613, 4.872, 10.844], [5.33, 10.163, 14.074], [5.016, 5.669, 6.151], [3.93, 6.607, 8.626], [9.606, 9.203, 10.901], [1.289, 7.419, 9.454], [4.039, 6.483, 12.557], [9.648, 1.973, 6.467], [4.716, 5.544, 7.728], [4.298, 3.664, 11.657], [10.43, 6.488, 9.184], [6.643, 5.344, 6.066], [5.637, 10.237, 8.99], [2.336, 6.854, 8.384], [2.965, 3.714, 7.61], [6.07, 1.26, 8.621], [10.474, 3.81, 13.03], [8.332, 8.402, 11.549], [10.417, 3.417, 6.677], [4.815, 8.59, 6.671], [10.612, 10.309, 15.84], [9.85, 0.458, 8.71], [6.954, 1.822, 15.613], [2.786, 0.341, 13.896], [3.081, 1.201, 16.489], [2.276, 7.518, 10.824], [3.967, 4.629, 5.404], [7.546, 1.38, 7.974], [0.984, 8.976, 9.276], [4.147, 10.418, 13.054], [3.644, 0.997, 6.886], [3.87, 9.921, 6.456], [9.304, 4.615, 6.447], [3.885, 5.646, 9.973], [1.226, 3.705, 5.695], [8.999, 5.953, 9.777], [0.197, 5.086, 12.102], [8.76, 9.914, 6.628], [3.258, 1.998, 5.639], [0.046, 10.138, 9.919], [4.328, 1.063, 11.893], [5.813, 2.176, 9.946], [0.155, 6.54, 12.796], [1.808, 4.862, 11.578], [2.073, 2.758, 8.562], [6.219, 2.003, 18.184], [3.402, 9.569, 22.695], [10.527, 5.854, 20.543], [0.834, 7.403, 17.136], [1.65, 8.454, 22.981], [0.402, 2.49, 17.835], [10.645, 4.998, 18.724], [6.322, 9.6, 17.739], [3.192, 1.824, 19.641], [3.335, 6.257, 15.721], [0.642, 10.722, 19.595], [5.079, 3.107, 20.943], [3.68, 10.56, 20.597], [3.517, 7.14, 20.363], [3.085, 9.994, 18.754], [10.4, 0.541, 24.084], [8.649, 4.639, 24.51], [5.148, 4.638, 24.517], [8.645, 2.444, 20.846], [8.652, 1.833, 24.458], [1.652, 9.893, 24.507], [4.975, 8.629, 20.807], [8.466, 8.296, 13.116], [10.419, 7.608, 19.737], [10.399, 9.569, 22.694], [8.649, 9.891, 24.509], [5.149, 7.082, 24.46], [3.401, 5.789, 24.086], [10.397, 1.792, 22.499], [3.402, 0.538, 24.086], [1.647, 7.083, 24.452], [8.708, 5.423, 21.09], [1.646, 1.834, 24.456], [9.586, 0.631, 20.709], [1.232, 8.625, 18.72], [1.046, 10.076, 17.137], [6.9, 0.539, 24.086], [3.402, 4.319, 22.695], [8.648, 3.203, 22.984], [8.554, 9.39, 20.951], [6.896, 4.32, 22.696], [3.402, 1.792, 22.504], [5.15, 9.89, 24.513], [3.272, 3.946, 20.232], [6.894, 7.043, 22.504], [2.999, 7.395, 18.42], [6.897, 9.57, 22.694], [5.613, 0.449, 20.355], [10.4, 7.041, 22.499], [8.648, 8.454, 22.983], [6.898, 5.788, 24.088], [1.906, 1.266, 18.253], [4.788, 5.637, 20.516], [2.081, 5.83, 17.181], [3.111, 4.428, 18.288], [6.835, 9.309, 19.801], [1.653, 4.641, 24.509], [3.401, 7.042, 22.502], [5.153, 1.833, 24.462], [2.169, 8.727, 20.79], [8.651, 7.08, 24.453], [6.728, 2.307, 20.104], [6.868, 5.792, 20.543], [10.401, 4.317, 22.694], [5.15, 8.452, 22.985], [1.652, 3.203, 22.982], [10.401, 5.789, 24.083], [1.582, 3.29, 20.973], [7.375, 0.702, 17.246], [6.995, 7.374, 19.42], [5.149, 3.202, 22.986], [6.898, 1.794, 22.502], [6.909, 4.221, 19.361], [2.091, 5.77, 20.603], [0.677, 4.548, 16.248], [4.226, 4.978, 14.213], [8.776, 3.874, 17.001], [1.043, 8.943, 12.593], [9.564, 7.165, 14.798], [7.317, 0.72, 13.712], [9.483, 2.973, 14.963], [8.136, 0.547, 19.172], [1.661, 2.252, 12.246], [2.759, 2.92, 14.357], [6.336, 3.986, 17.106], [0.216, 9.104, 14.777], [9.102, 10.661, 16.226], [4.114, 9.17, 16.731]]}, "run_times": ["melt and quench of 2 cells with the learned potential PET-MAD, 64 runs (160 atoms): 3,573 to 6,079 s each on 4 vCPUs (AMD EPYC, Intel Xeon).", "r²SCAN relaxation, 128 runs (160 atoms): 104 to 586 s each on 16 vCPUs (AMD EPYC, Intel Xeon).", "HSE06 single point, 4 runs (160 atoms): 405 to 635 s each on 16 vCPUs (AMD EPYC)."]}